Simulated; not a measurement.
{"formula": "FeNi6Sb", "space_group": "P4/mmm", "property": "orbital make-up of the electronic states", "method": {"name": "r²SCAN, with Löwdin's projections of the states", "program": "our DFT code", "known_error": "In our tests on 61 crystals, our DFT code and VASP agreed within 0.05 eV on a centre and 1 point on a share nine times in ten, but another choice of orbitals often changes a share by 10 to 60% of itself, and typically moves a centre by 0.1 eV, or by 0.3 for an early metal's d and 0.7 for a metal's p."}, "notes": ["Our DFT code projects the states on free atoms' orbitals, made orthogonal by Löwdin's method, and our own script averages over energy, so counts and shares are approximate.", "A shell's centre is the mean energy of the middle 80% of its filled states, over all its element's atoms, and its marks are the means around their 10% and 90% points. Its count includes its share of the bonds, so a formally empty shell has one too.", "Energies are from the Fermi level, and states are counted down to −12 eV, or −17 for Sb 5s and Sb 5p. A shell may have gaps between its marks, so its centre is a mean and needn't be a level. Weight in a distant band can pull a mark far out, and the centre too.", "Densities of states are of both spins, and are converged to about 5%, except beside narrow peaks and in dips. Those at the Fermi level are averaged over about 0.1 eV, so beside a steep edge they take in its tail.", "The rest of the states lies in shells that aren't named, such as most elements' outer s, or in no orbital, as between the atoms. Most metals' empty p shells aren't projected on, so their neighbours' counts and shares take in part of that weight.", "These states are calculated without spin–orbit coupling, which would split Sb 5p.", "The remaining notes are on the crystal's structure and ground state.", "r²SCAN puts the magnetic metals Cr, Fe and Co too low in energy beside many of their compounds, so one that has been made can seem unstable, most of all where that element is among its competing phases.", "r²SCAN can give a metal moments that are too large, or that the real one lacks, and can choose the wrong order."], "caution": "The crystal's structure or ground state is in some doubt; see the notes after the results.", "values": {"filled_shells": {"Fe 3d": {"electrons_per_atom": 6.5, "centre_eV": -3.9, "lower_mark_eV": -5.5, "upper_mark_eV": -1.5}, "Ni 3d": {"electrons_per_atom": 8.9, "centre_eV": -2.3, "lower_mark_eV": -4.2, "upper_mark_eV": -1.0}, "Sb 5s": {"electrons_per_atom": 1.6, "centre_eV": -11.08, "lower_mark_eV": -12.9, "upper_mark_eV": -4.4}, "Sb 5p": {"electrons_per_atom": 3.6, "centre_eV": -5.48, "lower_mark_eV": -7.8, "upper_mark_eV": -2.1}}, "states_at_the_fermi_level_per_eV_per_atom": 0.75, "mean_states_per_eV_per_atom_in_ranges_from_the_fermi_level": {"−1.5 to 0 eV": 1.33, "−0.3 to 0 eV": 0.35, "0 to 0.3 eV": 0.85, "0 to 1.5 eV": 0.73}, "shares_at_the_fermi_level_percent": {"Ni 3d": 86, "Sb 5p": 5, "Fe 3d": 5, "the rest": 4}, "states_at_the_fermi_level_per_eV_per_atom_of_its_element": {"Fe 3d": 0.28, "Ni 3d": 0.86, "Sb 5s": 0.014, "Sb 5p": 0.32}}, "structure": {"cell": {"a": 3.622, "c": 7.168}, "sites": [["Fe", "1a", 0, 0, 0], ["Ni", "1c", 0.5, 0.5, 0], ["Ni", "1d", 0.5, 0.5, 0.5], ["Ni", "4i", 0, 0.5, 0.2342], ["Sb", "1b", 0, 0, 0.5]], "relaxed_in": "r²SCAN", "starting_structure": "a calculated one from the Alexandria database"}, "ground_state": {"method": "r²SCAN", "program": "our DFT code", "energy_above_hull_meV_per_atom": 36, "magnetic_order": "antiferromagnetic", "kind_of_order_is_decided_in_this_method": false}, "notes_on_the_results": {"notes": ["Within 1.5 eV of the Fermi level the density of states, per eV and atom and averaged over about 0.1 eV, is highest (3.30) at the lower end of that range. Within 1.5 eV of the Fermi level it is lowest (0.25) at −0.25 eV.", "The remaining notes are on the crystal's structure and ground state.", "The magnetic order is undecided, since the lowest states are too close to rank with confidence."]}, "run_times": {"this_property": ["Our DFT code, r²SCAN single point with density of states (16 atoms, 300 k-points, 1,620-point k-mesh for the density of states, spin-polarised): 46 s on 16 vCPUs (AMD EPYC)."]}}